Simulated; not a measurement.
{"formula": "Pd3TiSe4", "space_group": "P-43m", "property": "Bader charges", "method": {"name": "r²SCAN+rVV10, with Bader's analysis of the density", "program": "our DFT code", "known_error": "In our tests on over 100 crystals, our DFT code's and VASP's mean charges of an element differed by 0.01 e in the median, and by about 0.3 e at most, in perchlorates, where our DFT code's match a calculation with all the electrons."}, "notes": ["A Bader charge is not an oxidation state: in a salt it's usually smaller, and in an alloy it also counts how the atoms share the space.", "Our own script averages the atoms' charges, and gives any maximum of the density on a bond between two like atoms of a non-metal or metalloid to those atoms.", "Electrons between the atoms, as in an electride, count as an atom's unless the density has a maximum there."], "structure": {"cell": {"a": 5.749}, "sites": [["Pd", "3c", 0, 0.5, 0.5], ["Ti", "1b", 0.5, 0.5, 0.5], ["Se", "4e", 0.253, 0.253, 0.253]], "relaxed_in": "r²SCAN+rVV10", "starting_structure": "a calculated one from the Alexandria database"}, "values": {"mean_charges_e": {"Pd": 0.02, "Ti": 1.56, "Se": -0.41}, "mean_basin_volumes_Å3": {"Pd": 21.4, "Ti": 10.0, "Se": 28.9}}, "ground_state": {"method": "r²SCAN+rVV10", "program": "our DFT code", "energy_above_hull_meV_per_atom": 161, "magnetic_order": "none"}, "run_times": {"this_property": ["Our DFT code, r²SCAN+rVV10 single point with Bader charges (8 atoms, 500 k-points): 13 s on 4 vCPUs (AMD EPYC)."]}}